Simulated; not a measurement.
{"formula": "C10H16N6O4S", "space_group": "P-1", "property": "electric field gradients and quadrupole couplings", "method": {"name": "r²SCAN+rVV10", "program": "dft", "known_error": "In our tests on 74 crystals, 83 quadrupole couplings of various elements lay typically 10% from the measured ones, and within 25% four times in five, though small ones can be far off."}, "notes": ["The gradients are for atoms at rest. Vzz is the tensor's principal value of largest size. A coupling is the size of eQVzz/h, for the isotope's tabulated quadrupole moment Q (Stone, IAEA, INDC(NDS)-0833, 2021). A site's number counts its element's sites in the structure's order.", "Our tests had no ²H, and no ¹⁴N in a molecule. Where water or a CH₃, NH₃ or NH₄ group turns, a measured coupling is an average, and can be far smaller.", "The remaining notes are on the crystal's structure and ground state.", "In a crystal of molecules, the gap in r²SCAN+rVV10 was typically 35 to 45% narrower than by G₀W₀ in our tests."], "caution": "Some of these results are doubtful; see the notes after them.", "structure": {"cell": {"a": 6.272, "b": 7.152, "c": 15.344, "alpha": 98.71, "beta": 89.93, "gamma": 105.87}, "sites": [["C", "2i", 0.0203, 0.2698, 0.0875], ["C", "2i", 0.0427, 0.2672, 0.4998], ["C", "2i", 0.0197, 0.7906, 0.659], ["C", "2i", 0.0956, 0.4452, 0.8677], ["C", "2i", 0.1232, 0.2654, 0.4151], ["C", "2i", 0.1961, 0.3217, 0.5799], ["C", "2i", 0.187, 0.7863, 0.4911], ["C", "2i", 0.2472, 0.8426, 0.6486], ["C", "2i", 0.2775, 0.6808, 0.9794], ["C", "2i", 0.3319, 0.8405, 0.5645], ["H", "2i", 0.046, 0.2046, 0.2757], ["H", "2i", 0.0795, 0.7843, 0.2239], ["H", "2i", 0.1607, 0.1853, 0.8209], ["H", "2i", 0.1517, 0.432, 0.6283], ["H", "2i", 0.153, 0.0402, 0.0559], ["H", "2i", 0.1691, 0.492, 0.1932], ["H", "2i", 0.1842, 0.1924, 0.6117], ["H", "2i", 0.2519, 0.7846, 0.4255], ["H", "2i", 0.3004, 0.3093, 0.4063], ["H", "2i", 0.2918, 0.2208, 0.1437], ["H", "2i", 0.3685, 0.3794, 0.5633], ["H", "2i", 0.4066, 0.7152, 0.2819], ["H", "2i", 0.4723, 0.8723, 0.0803], ["H", "2i", 0.4599, 0.5072, 0.2738], ["H", "2i", 0.4536, 0.3434, 0.9529], ["H", "2i", 0.5094, 0.8843, 0.557], ["O", "2i", 0.3166, -0.004, 0.8137], ["O", "2i", 0.3673, 0.9566, 0.2816], ["O", "2i", 0.3435, 0.5735, 0.2775], ["O", "2i", 0.4692, 0.7245, 0.7634], ["N", "2i", 0.0616, 0.2744, 0.8145], ["N", "2i", 0.0444, 0.4432, 0.1426], ["N", "2i", 0.1402, 0.7955, 0.975], ["N", "2i", 0.1635, 0.1684, 0.0981], ["N", "2i", 0.2594, 0.5047, 0.9286], ["N", "2i", 0.4431, 0.7422, 0.0397], ["S", "2i", 0.429, 0.9059, 0.7424]], "relaxed_in": "r²SCAN+rVV10", "starting_structure": "a measured one from the Crystallography Open Database"}, "values": {"sites": {"C1": {"Vzz_1e21_V_per_m2": 2.56, "asymmetry": 0.74}, "C2": {"Vzz_1e21_V_per_m2": 3.39, "asymmetry": 0.23}, "C3": {"Vzz_1e21_V_per_m2": 3.04, "asymmetry": 0.16}, "C4": {"Vzz_1e21_V_per_m2": 2.59, "asymmetry": 0.71}, "C5": {"Vzz_1e21_V_per_m2": 2.77, "asymmetry": 0.12}, "C6": {"Vzz_1e21_V_per_m2": 0.72, "asymmetry": 0.2}, "C7": {"Vzz_1e21_V_per_m2": 2.82, "asymmetry": 0.05}, "C8": {"Vzz_1e21_V_per_m2": -2.03, "asymmetry": 0.14}, "C9": {"Vzz_1e21_V_per_m2": 2.88, "asymmetry": 0.16}, "C10": {"Vzz_1e21_V_per_m2": 2.96, "asymmetry": 0.21}, "H1": {"Vzz_1e21_V_per_m2": 2.92, "asymmetry": 0.05, "isotope": "2H", "quadrupole_coupling_size_MHz": 0.202, "highest_NQR_line_MHz": 0.154}, "H2": {"Vzz_1e21_V_per_m2": 3.35, "asymmetry": 0.19, "isotope": "2H", "quadrupole_coupling_size_MHz": 0.231, "highest_NQR_line_MHz": 0.184}, "H3": {"Vzz_1e21_V_per_m2": 3.15, "asymmetry": 0.18, "isotope": "2H", "quadrupole_coupling_size_MHz": 0.217, "highest_NQR_line_MHz": 0.173}, "H4": {"Vzz_1e21_V_per_m2": 2.77, "asymmetry": 0.03, "isotope": "2H", "quadrupole_coupling_size_MHz": 0.192, "highest_NQR_line_MHz": 0.145}, "H5": {"Vzz_1e21_V_per_m2": 2.87, "asymmetry": 0.22, "isotope": "2H", "quadrupole_coupling_size_MHz": 0.198, "highest_NQR_line_MHz": 0.16}, "H6": {"Vzz_1e21_V_per_m2": 2.0, "asymmetry": 0.33, "isotope": "2H", "quadrupole_coupling_size_MHz": 0.138, "highest_NQR_line_MHz": 0.115}, "H7": {"Vzz_1e21_V_per_m2": 2.76, "asymmetry": 0.03, "isotope": "2H", "quadrupole_coupling_size_MHz": 0.191, "highest_NQR_line_MHz": 0.145}, "H8": {"Vzz_1e21_V_per_m2": 2.83, "asymmetry": 0.08, "isotope": "2H", "quadrupole_coupling_size_MHz": 0.195, "highest_NQR_line_MHz": 0.15}, "H9": {"Vzz_1e21_V_per_m2": 2.9, "asymmetry": 0.06, "isotope": "2H", "quadrupole_coupling_size_MHz": 0.2, "highest_NQR_line_MHz": 0.153}, "H10": {"Vzz_1e21_V_per_m2": 3.21, "asymmetry": 0.2, "isotope": "2H", "quadrupole_coupling_size_MHz": 0.222, "highest_NQR_line_MHz": 0.178}, "H11": {"Vzz_1e21_V_per_m2": 2.8, "asymmetry": 0.04, "isotope": "2H", "quadrupole_coupling_size_MHz": 0.194, "highest_NQR_line_MHz": 0.147}, "H12": {"Vzz_1e21_V_per_m2": 3.72, "asymmetry": 0.11, "isotope": "2H", "quadrupole_coupling_size_MHz": 0.257, "highest_NQR_line_MHz": 0.2}, "H13": {"Vzz_1e21_V_per_m2": 3.59, "asymmetry": 0.14, "isotope": "2H", "quadrupole_coupling_size_MHz": 0.248, "highest_NQR_line_MHz": 0.195}, "H14": {"Vzz_1e21_V_per_m2": 3.88, "asymmetry": 0.09, "isotope": "2H", "quadrupole_coupling_size_MHz": 0.268, "highest_NQR_line_MHz": 0.207}, "H15": {"Vzz_1e21_V_per_m2": 2.94, "asymmetry": 0.21, "isotope": "2H", "quadrupole_coupling_size_MHz": 0.203, "highest_NQR_line_MHz": 0.163}, "H16": {"Vzz_1e21_V_per_m2": 2.86, "asymmetry": 0.05, "isotope": "2H", "quadrupole_coupling_size_MHz": 0.197, "highest_NQR_line_MHz": 0.15}, "O1": {"Vzz_1e21_V_per_m2": 12.2, "asymmetry": 0.16, "isotope": "17O", "quadrupole_coupling_size_MHz": 7.57, "highest_NQR_line_MHz": 2.26}, "O2": {"Vzz_1e21_V_per_m2": 12.3, "asymmetry": 0.08, "isotope": "17O", "quadrupole_coupling_size_MHz": 7.62, "highest_NQR_line_MHz": 2.28}, "O3": {"Vzz_1e21_V_per_m2": -13.4, "asymmetry": 0.85, "isotope": "17O", "quadrupole_coupling_size_MHz": 8.31, "highest_NQR_line_MHz": 2.25}, "O4": {"Vzz_1e21_V_per_m2": 12.5, "asymmetry": 0.22, "isotope": "17O", "quadrupole_coupling_size_MHz": 7.76, "highest_NQR_line_MHz": 2.31}, "N1": {"Vzz_1e21_V_per_m2": -7.2, "asymmetry": 0.41, "Vzz_axis": "at 85° to the line to its nearest atom, an H", "isotope": "14N", "quadrupole_coupling_size_MHz": 3.56, "highest_NQR_line_MHz": 3.03}, "N2": {"Vzz_1e21_V_per_m2": -6.43, "asymmetry": 0.58, "Vzz_axis": "at 89° to the line to its nearest atom, an H", "isotope": "14N", "quadrupole_coupling_size_MHz": 3.18, "highest_NQR_line_MHz": 2.85}, "N3": {"Vzz_1e21_V_per_m2": 6.09, "asymmetry": 0.71, "Vzz_axis": "at 32° to its shortest bond (to C)", "isotope": "14N", "quadrupole_coupling_size_MHz": 3.01, "highest_NQR_line_MHz": 2.79}, "N4": {"Vzz_1e21_V_per_m2": -7.05, "asymmetry": 0.42, "Vzz_axis": "at 89° to the line to its nearest atom, an H", "isotope": "14N", "quadrupole_coupling_size_MHz": 3.49, "highest_NQR_line_MHz": 2.98}, "N5": {"Vzz_1e21_V_per_m2": 6.07, "asymmetry": 0.75, "Vzz_axis": "at 32° to its shortest bond (to C)", "isotope": "14N", "quadrupole_coupling_size_MHz": 3.0, "highest_NQR_line_MHz": 2.82}, "N6": {"Vzz_1e21_V_per_m2": -6.61, "asymmetry": 0.38, "Vzz_axis": "at 89° to the line to its nearest atom, an H", "isotope": "14N", "quadrupole_coupling_size_MHz": 3.26, "highest_NQR_line_MHz": 2.76}, "S": {"Vzz_1e21_V_per_m2": -1.81, "asymmetry": 0.19, "isotope": "33S", "quadrupole_coupling_size_MHz": 3.04, "highest_NQR_line_MHz": 1.53}}}, "ground_state": {"method": "r²SCAN+rVV10", "program": "dft", "energy_above_hull_meV_per_atom": 116, "magnetic_order": "none"}, "notes_on_the_results": {"notes": ["By Löwdin's projections, N1's p orbital along the axis of Vzz holds 1.65 electrons, and the two across it 1.29 each on average; N4's p orbital along the axis of Vzz holds 1.64 electrons, and the two across it 1.29 each on average; N6's p orbital along the axis of Vzz holds 1.63 electrons, and the two across it 1.29 each on average. These counts move charge from anions to cations, so they compare only between sites with like neighbours, and to about 0.03 electron. In our tests such counts followed large changes of a gradient, but not always those of about 10%.", "Where the asymmetry is near 1, Vzz's sign and axis say little.", "The remaining notes are on the crystal's structure and ground state.", "The crystal's relaxation moved far from the starting structure.", "Its volume ends 6% smaller than in the measured structure from which it began. The calculation leaves out thermal and zero-point expansion."]}, "run_times": {"this_property": ["r²SCAN+rVV10 single point with electric field gradients (74 atoms, 72 k-points): 24 s on 16 vCPUs (AMD EPYC).", "r²SCAN+rVV10 single point (74 atoms, 72 k-points): 2.1 min on 16 vCPUs (Intel Xeon).", "Together these used 40 vCPU-minutes."]}}